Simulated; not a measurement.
{"formula": "AlSb2Te2BrCl4", "space_group": "C2/c", "property": "Mössbauer parameters", "of": {"nucleus": "121Sb"}, "method": {"name": "r²SCAN+rVV10", "program": "dft", "known_error": "In our tests its isomer shifts missed 16 measured ones by 0.5 mm/s on average, and its quadrupole couplings missed 83 measured ones of various elements, three of them Sb's, by 10% in the median."}, "notes": ["The parameters are for atoms at rest. Velocities are for the γ ray of 37.13 keV. The coupling is eQVzz, for the ground level's tabulated quadrupole moment Q of −543 mb (Stone, IAEA, INDC(NDS)-0833, 2021). A site's number counts its element's sites in the structure's order.", "The isomer shift is against InSb, from the density at the nucleus by a straight line that is fitted to the measured shifts of 16 sites. In our tests that line put InSb itself at +0.47 mm/s, and not at zero. How well it ranks similar crystals hasn't been tested.", "Spin–orbit coupling is left out, which can move the gradients at and beside Sb and Te. In our tests it moved some heavy elements' by next to nothing, and Bi's in Bi₂Se₃ by over half.", "Where the asymmetry is near 1, the signs and Vzz's axis say little.", "The remaining notes are on the crystal's structure and ground state.", "With spin–orbit coupling a gap in r²SCAN+rVV10 is usually too narrow, so it needn't be nearer the real one than the gap without."], "caution": "The crystal's structure or ground state is in some doubt; see the notes after the results.", "structure": {"cell": {"a": 21.195, "b": 8.326, "c": 13.257, "beta": 98.77}, "sites": [["Al", "8f", 0.232, 0.1246, 0.1726], ["Sb", "8f", 0.0602, 0.3725, 0.1095], ["Sb", "8f", 0.0649, 0.1222, 0.6089], ["Te", "8f", 0.0714, 0.1266, 0.957], ["Te", "8f", 0.0768, 0.3764, 0.462], ["Br", "4e", 0, 0.1249, 0.25], ["Br", "4e", 0, 0.6248, 0.25], ["Cl", "8f", 0.1675, 0.3698, 0.7759], ["Cl", "8f", 0.1714, 0.1178, 0.2872], ["Cl", "8f", 0.2051, 0.3417, 0.0863], ["Cl", "8f", 0.211, 0.0861, 0.5784]], "relaxed_in": "r²SCAN+rVV10", "starting_structure": "a measured one from the Crystallography Open Database"}, "values": {"sites": {"Sb1": {"isomer_shift_mm_per_s": -6.26, "quadrupole_coupling_mm_per_s": 5.73, "Vzz_1e21_V_per_m2": -13.1, "asymmetry": 0.82, "Vzz_axis": "at 51° to its shortest bond (to Te)"}, "Sb2": {"isomer_shift_mm_per_s": -6.07, "quadrupole_coupling_mm_per_s": 6.13, "Vzz_1e21_V_per_m2": -14.0, "asymmetry": 0.49, "Vzz_axis": "at 46° to its shortest bond (to Te)"}}, "mean_isomer_shift_mm_per_s": -6.16}, "ground_state": {"method": "r²SCAN+rVV10", "program": "dft", "energy_above_hull_meV_per_atom": 0, "magnetic_order": "none"}, "notes_on_the_results": {"notes": ["By Löwdin's projections, Sb1's valence shell holds 1.92 s and 2.56 p electrons, of which the p orbital along the axis of Vzz holds 0.94 electrons, and the two across it 0.81 each on average; Sb2's valence shell holds 1.91 s and 2.59 p electrons, of which the p orbital along the axis of Vzz holds 0.96 electrons, and the two across it 0.82 each on average. These counts move charge from anions to cations, so they compare only between sites with like neighbours, and to about 0.03 electron. In our tests an imbalance of under 0.2 electron followed the gradient poorly. In a few test crystals an s electron was worth about −19 mm/s of shift, and a p electron +1.", "The remaining notes are on the crystal's structure and ground state.", "The ground state's band edges weren't searched for again with spin–orbit coupling, so its gap with that may be too wide.", "At its size, the gap in r²SCAN+rVV10 is typically 20 to 40% too narrow, by our tests, and can be under half the real one."]}, "run_times": {"this_property": ["r²SCAN+rVV10 single point with electric field gradients (40 atoms, 36 k-points): 32 s on 16 vCPUs (AMD EPYC).", "r²SCAN+rVV10 single point (40 atoms, 36 k-points): 52 s on 16 vCPUs (AMD EPYC).", "Together these used 22 vCPU-minutes."]}}